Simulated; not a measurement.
{"formula": "Zr3(AsO4)4(O2)2", "space_group": "P-1", "property": "effective masses", "method": {"name": "r²SCAN without spin–orbit coupling or phonons, as the bare bands' conductivity masses, averaged over each edge's carriers at 300 K", "program": "The DFT code and BoltzTraP2 26.3.1"}, "notes": ["A carrier's mass is the harmonic mean over directions.", "The distance to the next band is the least at one k-point, among the states within 0.1 eV of the edge.", "The moments are held in their order, which a real crystal may have lost at 300 K. Another order, even of nearly the same energy, can halve or double a heavy mass.", "Values are capped at 50 mₑ. A heavier mass is only rough, and the interpolation's noise can make it far too light.", "Coordinates of k are in the reciprocal axes of the conventional cell.", "The remaining notes are on the crystal's structure and ground state.", "Where the moments lie on non-metals, the gap in r²SCAN can be far narrower than a hybrid functional's.", "r²SCAN can choose the wrong magnetic order, or give one to a crystal that really has none."], "caution": "Some of these results are doubtful; see the notes after them.", "values": {"electron_mass_mₑ": "over 50", "electron_masses_by_direction_mₑ": {"along a": 37, "at 3° from b": "over 50", "at 2° from the normal to the ab plane": "over 50"}, "electron_density_of_states_mass_mₑ": 21, "effective_density_of_conduction_states_at_300_K_per_cm3": 2.3e+21, "conduction_bottom_at": "zone-boundary point k = (0.5, 0, 0)", "distance_to_the_next_conduction_band_of_its_spin_eV": 0.22, "hole_mass_mₑ": 8.5, "hole_masses_by_direction_mₑ": {"at 9° from b": 4.3, "at 21° from the normal to the bc plane": 15, "at 20° from [10−1]": 17}, "hole_density_of_states_mass_mₑ": 9.3, "effective_density_of_valence_states_at_300_K_per_cm3": 7.1e+20, "valence_top_at": "zone-boundary point k = (0.5, −0.5, 0.5)", "distance_to_the_next_valence_band_of_its_spin_eV": 0.0}, "structure": {"cell": {"a": 5.564, "b": 8.879, "c": 9.444, "alpha": 111.51, "beta": 90.56, "gamma": 90.64}, "sites": [["Zr", "1a", 0, 0, 0], ["Zr", "2i", 0.2748, 0.7251, 0.4235], ["As", "2i", 0.2065, 0.3115, 0.3444], ["As", "2i", 0.2393, 0.1339, 0.7073], ["O", "2i", 0.0236, 0.2626, 0.704], ["O", "2i", 0.0712, 0.6738, 0.5866], ["O", "2i", 0.182, 0.0812, 0.8601], ["O", "2i", 0.1955, 0.1546, 0.1732], ["O", "2i", 0.2363, 0.9674, 0.5506], ["O", "2i", 0.2647, 0.6471, 0.9335], ["O", "2i", 0.2856, 0.79, 0.96], ["O", "2i", 0.2869, 0.4754, 0.3074], ["O", "2i", 0.4101, 0.2716, 0.4557], ["O", "2i", 0.4905, 0.7742, 0.2637]], "relaxed_in": "r²SCAN", "starting_structure": "a calculated one from the Alexandria database"}, "ground_state": {"method": "r²SCAN", "program": "dft", "energy_above_hull_meV_per_atom": 74, "magnetic_order": "antiferromagnetic"}, "notes_on_the_results": {"notes": ["The conduction band comes within 0.02 eV of its bottom at the zone-boundary point k = (0.5, −0.5, 0.5) too.", "Electrons, whose edge lies at the zone-boundary point k = (0.5, 0, 0): 36.6 mₑ along a, 1200 at 3° from b and 8100 at 2° from the normal to the ab plane, with a harmonic mean of 110. Their band comes within 0.02 eV of that edge at the zone-boundary point k = (0.5, −0.5, 0.5), where the gap counts as direct. Their density-of-states mass, with all bands and valleys, is 20.6 mₑ. At the edge's own wavevector, the next band of its spin lies 0.30 eV higher. Among the states within 0.1 eV of the edge, that vertical distance falls to about 0.22 eV.", "The gap of these bands, 1.64 eV, is well under HSE06's, 3.15, so their edges may be other states than the real ones, or have other shapes."], "on_the_method": {"known_error": "We have no test on magnets or on bands as narrow as its electrons' and holes', whose masses depend strongly on the functional, and whose real carriers often hop as small polarons."}}, "run_times": {"this_property": ["r²SCAN single point with band energies, 6 runs (27 atoms, 96 k-points, spin-polarised): from 51 s (bands at 1 k-point) to 4.5 min (bands at 320 k-points) on 16 vCPUs, summing to 15 min.", "BoltzTraP2, band interpolation and Boltzmann transport (27 atoms, 20 bands, 376 irreducible k-points): 9 s on 4 vCPUs (AMD EPYC).", "Together these used 3.9 vCPU-hours."]}}